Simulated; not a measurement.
{"material": "amorphous SiO₂/largely crystalline HfO₂ with an oxide layer of 75% Dy and 25% Ge", "family": "dipole layers between amorphous silica and largely crystalline hafnia", "design": {"dopant": "Ge", "codopant": "Dy", "share": 75}, "added_cations_1e14_per_cm2": {"Dy": 5.44, "Ge": 1.81}, "method": "Learned potentials made this structure. NEP89 quenched the two films, and PET-MAD relaxed them, and then, with every mass set to 25 u, melted the middle of the stack at 5000 K, held it at 3200 K for 4.5 ps, cooled it to 1400 K in 9 ps and then to 100 K, and relaxed it. r²SCAN in our DFT code at 500 eV (PAW, Γ point, dipole correction) then relaxed it for up to 12 steps, towards 0.12 eV/Å. Atoms tagged 0 stayed where the potentials put them, and those tagged 2 moved as one body. The undoped stacks' and crystalline oxides' values were calculated beforehand in our DFT code, with the same PAW files. A threshold shift is the vacuum step of a blank, which is the same stack with a layer of HfO₂, less this stack's. The learned potential is poor for open 4f shells, so it melted Y in place of Dy, and only the DFT relaxation tells the two apart. There Dy is trivalent, with its 4f electrons held in the core, so their levels are left out of the gap.", "check_against_measurements": {"summary": "This method missed its check against measured shifts twice. At first, against the stack with no layer, only three of La, Al, Y, Mg and Sc had the right sign, where four were asked. The blank was brought in after that, and Ti, Ta, Sr and three lanthanides were tried, the last with Y standing in for them in the melt. Differences between layers were then 0.32 V off (root mean square), where 0.25 was allowed and predicting no change gives 0.44. Against the blank, ten of the 11 shifts were too negative, and two of the three measured as positive weren't reproduced. The most negative shift was about twice the largest reported for it, and for the four new elements with negative measured shifts, differences were no better than predicting none. So the check supports a large change's direction, and not its size. Most measured doses are unknown, and two values are inferred from abstracts. The other elements, and the gap, thickness and energy, are unchecked.", "properties": {"threshold shift": {"bar": "missed, with differences between layers 0.32 V off, where 0.25 was allowed and predicting no change gives 0.44, and two of three measured positive shifts not reproduced", "least_change_taken_as_resolved": "0.75 V"}}}, "limits": "There is no silicon channel, gate metal or fixed charge, and the layer was put at the interface by hand. The potentials have no explicit long-range electrostatics. PET-MAD's energies favour large dipoles more than r²SCAN's do, so it probably exaggerates differences between layers. The slab's free faces can set its gap. The melt's height is fixed by an assumed volume for each oxide, which the added thickness mostly repeats.", "caution": "Some of these results are doubtful; see the notes after them.", "zero_of_the_shifts": "The blank only adds HfO₂ to HfO₂, which should shift nothing, yet its vacuum step lies 0.26 ± 0.05 V from that of the stack with no layer, for an unknown cause. So the zero of these shifts is unsure by about that much, and those from the blank were mostly more negative than the measured ones.", "cells": 125, "threshold_shift_V": {"mean": -0.312, "standard_error": 0.073}, "added_thickness_angstrom": {"mean": 2.558, "standard_error": 0.023}, "slab_gap_r2SCAN_plus_HSE06_opening_eV": {"mean": 4.886, "standard_error": 0.044}, "energy_per_cation_from_crystalline_oxide_eV": {"mean": -0.002, "standard_error": 0.033}, "single_cells_shifts_V": [-0.78, -2.05, 0.22, -0.82, 1.88, -0.0, -0.55, -0.12, -1.08, -0.1, -0.87, -1.08, -0.19, -0.34, -0.81, -0.3, 1.27, -1.79, 0.12, 0.39, -0.19, -1.36, -0.65, -0.3, -0.69, -0.55, -2.24, 0.37, 0.54, -2.09, -0.48, 0.4, 1.04, -0.83, -0.03, -0.5, 0.15, 0.25, -0.56, -0.83, 0.01, 0.17, -0.25, -0.18, 0.11, 0.45, 0.45, 1.01, -0.09, -1.07, 1.07, -0.31, 0.45, -0.34, -0.69, -0.82, 0.36, -1.51, -0.23, -0.8, -0.23, 1.17, -1.59, -0.88, -1.76, 0.18, -1.3, -0.31, -1.53, 1.14, 1.31, -1.47, -0.06, -0.54, 0.51, -1.31, -0.73, -0.41, -1.68, 1.44, -0.32, -1.23, -0.07, 0.18, -0.18, -0.18, -1.49, 0.39, -0.22, -1.26, 0.49, -0.68, 1.3, 0.18, 0.45, -1.08, -1.6, -1.37, -0.77, -0.48, -0.71, 0.43, -0.14, -0.99, -0.43, -0.45, -0.23, 0.32, 0.45, 0.35, -0.34, -0.44, -0.44, 0.25, -1.44, -1.06, -1.0, 0.33, 0.35, 0.48, 0.33, 1.33, -1.2, 0.15, -1.07], "report": "Means over 125 cells, each ± its standard error. Learned potentials melted, quenched and relaxed them, and r²SCAN relaxed their middles further.\nLeft out: 3 because the gap was under 0.2 eV.\nThreshold shift from the blank: −0.31 ± 0.07 V. Single cells scatter by 0.82 V, with quartiles of −0.83, −0.30 and +0.25 V.\nThat is a dipole of −0.11 ± 0.03 D for each added cation, counted positive where the hafnia's side is positive.\nFrom the stack with no layer, the shift would be −0.04 ± 0.08 V. The check against measurements didn't settle which zero is better.\nFormal ionic charges on the same atoms, with no electronic screening, would give −0.42 ± 0.29 V from the blank.\nIn 3 of the cells, HSE06 at fixed atoms moves the shift by −0.01 ± 0.04 V. That isn't included.\nMeasured with Dy alone, in other stacks: about −0.25 V from a 1 nm cap, of which an unknown share reached the interface (Van Elshocht et al., Journal of Vacuum Science and Technology B 27, 209, 2009).\nNo measured shift was compared for Ge.\nDy: effective coordination number 5.2, with Dy–O bonds of 2.26 Å. Of its oxygens, 44% also bind Si and 57% Hf. Its depths have a standard deviation of 1.9 Å.\nGe: effective coordination number 4.1, with Ge–O bonds of 1.77 Å. Of its oxygens, 28% also bind Si and 52% Hf. Its depths have a standard deviation of 1.9 Å.\nAgainst the stack with no layer, Si–O–Si bridges change by −2.3 ± 0.2 a cell, and oxygens on just one Si by +4.7 ± 0.4. Against the blank, whose HfO₂ itself opens about two bridges, they change by −0.3 ± 0.2 and +0.6 ± 0.4.\nThickness added to the stack with no layer: +2.56 ± 0.02 Å. The melt was held 2.67 Å taller, by an assumed 36.8 Å³ for each added cation with its oxygen, so this thickness mostly repeats an input.\nGap of the whole slab: 4.89 ± 0.04 eV, against 5.09 in the blank. It is r²SCAN's mean of 3.90 eV, plus the 0.99 eV that HSE06 adds in 3 of the cells.\nIn r²SCAN the highest filled state lies 95% on O, with 27% in the two unmelted outer layers. In r²SCAN the lowest empty state lies 49% on O, 38% on Hf, 5% on Ge, with 51% in the two unmelted outer layers. A state's shares are as our DFT code divides it among the atoms, and another division would give other shares.\nEnergy to take in a cation from Dy₂O₃ (space group 206, relaxed in r²SCAN in VASP) and GeO₂ (space group 136, relaxed in r²SCAN in VASP): −0.00 ± 0.03 eV. It includes what the fast quench leaves in the glass.\nThe learned potential is poor for open 4f shells, so it melted Y in place of Dy, and only the DFT relaxation tells the two apart. There Dy is trivalent, with its 4f electrons held in the core, so their levels are left out of the gap.\nr²SCAN's root mean square force on the melted atoms was 0.18 eV/Å before it relaxed them. The largest force left in a cell has a median of 0.10 eV/Å, and is at most 9.04.", "notes_on_the_results": {"known_limit": "Where our DFT code holds a lanthanide's 4f shell in the core, it uses pslibrary's PAW files with an added f projector. That projector was set by agreement with VASP, so a repeat in VASP isn't wholly independent. "}, "run_times": ["melt and quench of 2 cells with the learned potential PET-MAD, 64 runs (165 atoms): 2,456 to 5,057 s each on 4 vCPUs (AMD EPYC, Intel Xeon).", "r²SCAN relaxation in our DFT code, 128 runs (165 atoms): 150 to 1,393 s each on 16 vCPUs (AMD EPYC, Intel Xeon).", "HSE06 single point in our DFT code, 3 runs (165 atoms): 461 to 1,679 s each on 16 vCPUs (AMD EPYC, Intel Xeon)."]}